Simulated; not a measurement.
{"material": "amorphous Ti₇₉Al₂₁ oxide", "family": "optical oxide films and glasses", "design": {"base": "Ti", "second": "Al", "second_percent": 21, "third": null, "third_percent": 0, "fourth": null, "fourth_percent": 0}, "nominal_atomic_percent": {"Al": 7.25, "O": 65.46, "Ti": 27.29}, "method": "One cell of this glass, which learned potentials quenched from the melt and DFT then relaxed. One cell's values scatter about the glass's. Springs kept the hot anions from pairing. So fast a quench leaves more disorder than a real glass has, and the composition may really crystallise or unmix. VASP then calculated the cells in r²SCAN+rVV10 at one k-point, without spin. A cell counts as relaxed if no force is over 0.15 eV/Å. A learned potential proposes how the ions follow a strain or a field, and directions in which it slides are pinned. That can leave one cell's modulus a fifth too high. The moduli are Voigt's averages, an upper bound. Neighbours are counted within 1.32 times the cation's usual distance to its three nearest anions, and their means are over the cations. The mean bond length averages each kind of bond's median. The formation energy is from the elements' crystals and molecules, whose runs had their own cutoff and k-meshes, with no correction. The electrons' responses are plain r²SCAN's. The spectrum is of independent electrons on a finer mesh, with the empty bands raised by HSE06's shift. Tauc's line is fitted where α is 30,000 to 200,000 per cm, and no gap is given where it ends well below the cells' lowest transitions. The index is at 633 nm, from ε∞ in a finite field, with that spectrum's dispersion.", "check_against_measurements": {"summary": "Against measurements on dense films and bulk glasses of oxides and oxynitrides, this method's mean error, and its root-mean-square error in a change, were: density 1% low and 5% (45 cases); Young's modulus 18% low and 21% (29 cases); index 1% high and 3% (34 cases); dielectric constant κ 3% low and 37% (76 cases); Tauc gap 13% low and 23% (31 cases, and 1 with no value). Over amorphous materials of all sorts, they were 1% high and 2% for 50 bond lengths, and 1% high and 13% for 53 coordination numbers. No formation energy or thermal conductivity was compared.", "properties": {"density": {"bar": "met", "least_change_taken_as_resolved": "12%"}, "Young's modulus": {"bar": "missed, with an error in a change of 21% (23% among films), against a bar of 11% and 64% for predicting no change", "least_change_taken_as_resolved": "26%"}, "refractive index": {"bar": "missed, with an error in a change of 4.1% among films, against a bar of 3.5% and 19% for predicting no change", "least_change_taken_as_resolved": "7%"}, "dielectric constant κ": {"bar": "missed, with an error in a change of 37% (45% among films), against a bar of 15% and 90% for predicting no change", "least_change_taken_as_resolved": "57%"}, "Tauc gap": {"bar": "missed, with an error in a change of 23%, against a bar of 9% and 39% for predicting no change", "least_change_taken_as_resolved": "26%"}, "mean bond length": {"bar": "missed, with an error in a change of 2.7% among films, against a bar of 2% and 22% for predicting no change", "least_change_taken_as_resolved": "4%"}, "mean coordination number": {"bar": "missed, with an error in a change of 13% (15% among films), against a bar of 10% and 69% for predicting no change", "least_change_taken_as_resolved": "17%"}}}, "atoms_in_the_cell": {"Al": 8, "O": 66, "Ti": 27}, "density_g_per_cm3": 3.731, "youngs_modulus_gpa": 145.225, "mean_coordination": 5.486, "mean_bond_length_angstrom": 1.926, "formation_energy_ev_per_atom": -3.273, "bulk_modulus_gpa": 126.015, "shear_modulus_gpa": 55.517, "failures": [], "structure_from_the_learned_potential": {"cubic_cell_side_angstrom": 10.459, "positions_angstrom": {"Al": [[4.179, 7.051, 2.1], [8.724, 7.231, 8.772], [4.154, 4.65, 1.016], [2.317, 3.939, 4.704], [2.702, 9.483, 0.489], [5.323, 4.537, 3.983], [4.406, 8.142, 6.755], [1.328, 5.094, 1.985]], "O": [[0.082, 6.367, 1.781], [10.255, 4.135, 2.531], [7.124, 0.184, 3.461], [2.802, 3.065, 3.174], [4.685, 2.086, 8.521], [1.337, 8.74, 1.467], [2.812, 5.743, 1.246], [4.717, 9.205, 5.391], [5.332, 5.464, 10.431], [2.49, 0.38, 1.632], [8.967, 3.915, 10.359], [1.228, 3.448, 0.815], [8.321, 2.546, 7.248], [6.933, 8.379, 4.596], [8.764, 10.263, 8.196], [2.069, 0.055, 4.32], [8.843, 4.265, 4.342], [2.26, 4.163, 6.8], [9.158, 9.686, 5.375], [5.484, 0.805, 1.559], [0.578, 6.294, 6.059], [0.541, 8.648, 7.166], [7.698, 5.155, 1.887], [0.251, 1.013, 6.733], [7.479, 6.022, 9.282], [3.805, 2.946, 0.646], [2.006, 9.598, 9.34], [8.648, 1.92, 4.964], [6.945, 3.55, 8.988], [6.797, 0.929, 9.574], [0.858, 2.952, 5.06], [6.841, 0.481, 6.619], [0.036, 3.678, 7.878], [1.735, 6.6, 8.711], [6.253, 8.254, 9.634], [4.888, 0.999, 4.622], [1.869, 1.805, 8.813], [5.837, 8.116, 2.132], [9.314, 8.394, 10.034], [0.765, 8.304, 4.253], [6.369, 3.095, 3.81], [5.931, 3.062, 6.462], [4.033, 4.232, 5.139], [7.441, 9.708, 1.01], [6.352, 3.055, 1.008], [5.905, 7.184, 6.955], [8.568, 2.238, 2.248], [0.538, 1.577, 2.596], [8.507, 7.621, 7.042], [1.757, 5.375, 3.804], [6.542, 5.385, 4.879], [8.012, 4.994, 6.761], [3.359, 7.56, 3.535], [4.63, 5.003, 7.96], [9.801, 5.844, 8.564], [4.868, 5.344, 2.521], [8.927, 6.757, 4.614], [8.486, 7.447, 2.234], [4.047, 7.68, 8.505], [3.07, 1.744, 6.591], [4.206, 0.081, 10.047], [2.891, 7.397, 6.263], [3.321, 9.766, 7.207], [3.934, 8.282, 0.797], [9.709, 9.607, 2.421], [9.662, 1.165, 10.447]], "Ti": [[7.61, 3.587, 5.55], [7.409, 8.824, 2.742], [8.68, 4.272, 8.322], [9.986, 8.051, 5.753], [5.272, 1.79, 0.072], [5.43, 6.586, 8.8], [8.971, 0.586, 6.508], [7.126, 4.673, 0.253], [3.446, 0.267, 5.409], [6.227, 10.222, 5.058], [4.195, 3.636, 7.008], [2.073, 7.072, 4.624], [1.01, 10.103, 2.844], [6.822, 1.865, 2.576], [9.06, 5.683, 2.981], [0.934, 5.447, 7.578], [10.029, 8.119, 1.307], [1.222, 2.426, 7.162], [3.21, 0.691, 8.488], [9.875, 2.738, 0.933], [7.343, 6.833, 5.703], [8.481, 10.373, 9.927], [6.63, 2.022, 7.935], [5.622, 9.236, 0.467], [2.312, 2.227, 1.74], [9.92, 2.714, 3.891], [2.047, 8.256, 8.045]]}}, "structure_relaxed_by_dft": {"cubic_cell_side_angstrom": 10.45, "positions_angstrom": {"Al": [[4.17, 7.036, 2.084], [8.707, 7.226, 8.768], [4.141, 4.635, 1.014], [2.315, 3.946, 4.709], [2.702, 9.476, 0.483], [5.315, 4.519, 3.975], [4.412, 8.124, 6.747], [1.33, 5.083, 1.988]], "O": [[0.078, 6.355, 1.796], [10.257, 4.123, 2.542], [7.127, 0.175, 3.461], [2.802, 3.08, 3.167], [4.695, 2.071, 8.523], [1.341, 8.72, 1.452], [2.81, 5.742, 1.25], [4.717, 9.199, 5.394], [5.321, 5.46, 10.429], [2.483, 0.372, 1.629], [8.958, 3.915, 10.346], [1.225, 3.454, 0.814], [8.306, 2.544, 7.252], [6.931, 8.359, 4.592], [8.748, 10.268, 8.193], [2.067, 0.066, 4.321], [8.826, 4.255, 4.335], [2.256, 4.172, 6.787], [9.137, 9.684, 5.358], [5.486, 0.789, 1.565], [0.567, 6.291, 6.06], [0.563, 8.683, 7.131], [7.699, 5.148, 1.882], [0.243, 1.03, 6.715], [7.469, 6.01, 9.276], [3.786, 2.939, 0.631], [2.013, 9.608, 9.324], [8.622, 1.92, 4.967], [6.937, 3.547, 8.989], [6.803, 0.943, 9.592], [0.863, 2.952, 5.052], [6.828, 0.482, 6.623], [0.02, 3.685, 7.844], [1.721, 6.621, 8.72], [6.27, 8.262, 9.597], [4.894, 0.993, 4.605], [1.871, 1.827, 8.803], [5.828, 8.084, 2.115], [9.305, 8.38, 10.026], [0.759, 8.294, 4.232], [6.359, 3.083, 3.816], [5.925, 3.054, 6.465], [4.032, 4.221, 5.136], [7.433, 9.692, 1.011], [6.325, 3.059, 1.022], [5.91, 7.173, 6.953], [8.551, 2.251, 2.247], [0.54, 1.583, 2.594], [8.518, 7.621, 7.041], [1.757, 5.379, 3.802], [6.529, 5.376, 4.867], [7.992, 4.993, 6.749], [3.361, 7.573, 3.52], [4.639, 4.999, 7.958], [9.791, 5.841, 8.571], [4.861, 5.328, 2.518], [8.927, 6.749, 4.625], [8.487, 7.451, 2.253], [4.045, 7.672, 8.49], [3.072, 1.756, 6.581], [4.205, 0.082, 10.05], [2.892, 7.388, 6.253], [3.326, 9.769, 7.199], [3.931, 8.271, 0.786], [9.72, 9.612, 2.405], [9.662, 1.153, 0.004]], "Ti": [[7.59, 3.572, 5.542], [7.383, 8.803, 2.749], [8.67, 4.273, 8.316], [9.978, 8.064, 5.746], [5.259, 1.794, 0.084], [5.431, 6.573, 8.785], [8.963, 0.591, 6.504], [7.104, 4.667, 0.249], [3.451, 0.277, 5.405], [6.23, 10.203, 5.059], [4.204, 3.62, 7.003], [2.08, 7.076, 4.606], [1.019, 10.085, 2.837], [6.814, 1.844, 2.58], [9.05, 5.677, 2.984], [0.932, 5.455, 7.571], [10.025, 8.105, 1.309], [1.219, 2.439, 7.155], [3.205, 0.691, 8.487], [9.86, 2.74, 0.933], [7.349, 6.794, 5.71], [8.48, 10.355, 9.933], [6.638, 1.995, 7.955], [5.617, 9.22, 0.453], [2.296, 2.225, 1.744], [9.911, 2.713, 3.893], [2.049, 8.255, 8.03]]}}, "run_times": ["melt and quench on the learned potential PET-MAD-S 1.6 (with VASP's single points, to correct its pressure), 6 runs (96 to 104 atoms): 3,726 to 5,512 s each on 4 vCPUs (AMD EPYC, Intel Xeon).", "r²SCAN+rVV10 relaxation in VASP, 6 runs (96 to 104 atoms): 433 to 5,343 s each on 16 vCPUs (AMD EPYC, Intel Xeon).", "r²SCAN response to a field in VASP, 4 runs (96 to 101 atoms): 851 to 1,920 s each on 16 vCPUs (AMD EPYC, Intel Xeon).", "r²SCAN+rVV10 force constants in VASP, 4 runs (96 to 101 atoms): 756 to 1,963 s each on 16 vCPUs (AMD EPYC).", "r²SCAN+rVV10 elastic constants in VASP, 6 runs (96 to 104 atoms): 1,155 to 2,435 s each on 16 vCPUs (AMD EPYC, Intel Xeon).", "HSE06 levels in VASP, 4 runs (96 to 101 atoms): 194 to 275 s each on 16 vCPUs (AMD EPYC).", "r²SCAN optical spectrum in VASP, 4 runs (96 to 101 atoms): 435 to 1,121 s each on 16 vCPUs (AMD EPYC, Intel Xeon)."]}